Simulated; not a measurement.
{"formula": "NiAl", "space_group": "Pm-3m", "property": "the elastic constants, and the bulk, shear and Young's moduli", "method": {"name": "small strains, starting from the crystal as relaxed in MS2", "program": "VASP 6.6.1", "run_in": "MS2", "as_run": ["VASP strained the relaxed crystal, in MS2."], "in_general": "The cell is strained slightly along each independent direction, its atoms are relaxed, and the elastic constants are read from the stresses, in the ground state's own method and magnetic order. The moduli are Hill's means for a dense polycrystal at 0 K. They say how a perfect crystal gives at first, and nothing of when it yields or breaks. Our DFT code, VASP or ABINIT gives the forces and stresses, and our own scripts fit the constants to them. Outside our DFT code they also relax the atoms, and they correct VASP's stress for its cutoff."}, "notes": ["VASP strained the relaxed crystal, in MS2."], "caution": "Some of these results are doubtful; see the notes after them.", "values": {"bulk_modulus_in_GPa": 177, "shear_modulus_in_GPa": 74, "Young's_modulus_in_GPa": 195}, "structure": {"cell": {"a": 2.862}, "sites": [["Ni", "1a", 0, 0, 0], ["Al", "1b", 0.5, 0.5, 0.5]], "relaxed_in": "MS2", "starting_structure": "a measured one from the Crystallography Open Database"}, "notes_on_the_results": {"notes": ["Elastic constants in GPa (atoms relaxed under strains of about 2%): C₁₁ = 219, C₁₂ = 156, C₄₄ = 129.", "A polycrystal, by Hill's mean: bulk modulus 177 GPa, shear modulus 73.8 GPa, Young's modulus 195 GPa, Poisson's ratio 0.32. The crystal is so anisotropic that the mean is only a rough guide, since Reuss's and Voigt's bounds put the shear modulus between 57.7 and 90.0 GPa."]}, "run_times": {"this_calculation": ["The learned potential PET-OMat, finite-difference Hessian to precondition DFT's relaxation, 2 runs (2 atoms): 1 s each on 4 vCPUs (AMD EPYC).", "VASP, MS2 relaxation in a fixed cell for the elastic constants, 2 runs (2 atoms, 28×28×28 k-mesh, 1 step): 5.1 to 5.6 min each on 16 vCPUs (AMD EPYC).", "Together these used 2.9 vCPU-hours."]}}